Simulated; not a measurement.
{"formula": "Ba4In2Te2Se5", "space_group": "P4/mbm", "property": "effective masses", "method": {"name": "r²SCAN+rVV10 without spin–orbit coupling or phonons, as the bare bands' conductivity masses, averaged over each edge's carriers at 300 K", "program": "The DFT code and BoltzTraP2 26.3.1", "known_error": "In our tests against HSE06 with spin–orbit coupling, r²SCAN's mean masses were 8% off for the electrons of 12 semiconductors and 13% off for the holes of nine, which were mostly too light."}, "notes": ["A carrier's mass is the harmonic mean over directions.", "The distance to the next band is the least at one k-point, among the states within 0.1 eV of the edge.", "Spin–orbit coupling on its heavy atoms can change the masses markedly.", "Coordinates of k are in the reciprocal axes of the conventional cell.", "The remaining notes are on the crystal's structure and ground state.", "The gap in r²SCAN+rVV10 is typically 20 to 30% too narrow, by our tests.", "With spin–orbit coupling a gap in r²SCAN+rVV10 is usually too narrow, so it needn't be nearer the real one than the gap without."], "caution": "Some of these results are doubtful; see the notes after them.", "values": {"electron_mass_mₑ": 2.2, "electron_masses_by_direction_mₑ": {"in the ab plane": 4.9, "along c": 1.1}, "electron_density_of_states_mass_mₑ": 6.5, "effective_density_of_conduction_states_at_300_K_per_cm3": 4.2e+20, "conduction_bottom_at": "near k = (0, 0, 0.26)", "distance_to_the_next_conduction_band_eV": 0.0, "hole_mass_mₑ": 1.3, "hole_masses_by_direction_mₑ": {"in the ab plane": 0.94, "along c": 3.9}, "hole_density_of_states_mass_mₑ": 4.7, "effective_density_of_valence_states_at_300_K_per_cm3": 2.6e+20, "valence_top_at": "near k = (0.17, 0.17, 0)", "distance_to_the_next_valence_band_eV": 0.0}, "structure": {"cell": {"a": 8.605, "c": 11.338}, "sites": [["Ba", "4e", 0, 0, 0.2867], ["Ba", "4g", 0.155, 0.655, 0], ["In", "4f", 0, 0.5, 0.345], ["Te", "4h", 0.1815, 0.6815, 0.5], ["Se", "2a", 0, 0, 0], ["Se", "8k", 0.3408, 0.8408, 0.1977]], "relaxed_in": "r²SCAN+rVV10", "starting_structure": "a calculated one from the Materials Project"}, "ground_state": {"method": "r²SCAN+rVV10", "program": "dft", "energy_above_hull_meV_per_atom": 0, "magnetic_order": "none"}, "notes_on_the_results": {"notes": ["The conduction band comes within 0.02 eV of its bottom at a point near k = (0.25, 0.25, 0.5) too.", "With spin–orbit coupling the valence top is at Γ, so the holes' masses may differ from these.", "The remaining notes are on the crystal's structure and ground state.", "The ground state's band edges weren't searched for again with spin–orbit coupling, so its gap with that may be too wide."]}, "run_times": {"this_property": ["r²SCAN+rVV10 single point with band energies, 6 runs (26 atoms, 18 k-points): from 18 s (bands at 15 k-points) to 2.0 min (bands at 320 k-points) on 16 vCPUs (AMD EPYC), summing to 8.0 min.", "r²SCAN+rVV10 single point with band energies (26 atoms, 18 k-points, bands at 2 k-points): 23 s on 4 vCPUs (AMD EPYC).", "BoltzTraP2, band interpolation and Boltzmann transport (26 atoms, 10 bands, 560 irreducible k-points): 5 s on 4 vCPUs (Intel Xeon).", "Together these used 2.2 vCPU-hours."]}}